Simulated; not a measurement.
{"formula": "Ag2GaAlO4", "space_group": "I-4", "property": "Bader charges", "method": {"name": "r²SCAN, with Bader's analysis of the density", "program": "our DFT code", "known_error": "In our tests on over 100 crystals, our DFT code's and VASP's mean charges of an element differed by 0.01 e in the median, and by about 0.3 e at most, in perchlorates, where our DFT code's match a calculation with all the electrons."}, "notes": ["A Bader charge is not an oxidation state: in a salt it's usually smaller, and in an alloy it also counts how the atoms share the space.", "Our own script averages the atoms' charges, and gives any maximum of the density on a bond between two like atoms of a non-metal or metalloid to those atoms.", "The remaining notes are on the crystal's structure and ground state.", "r²SCAN puts Cu's and Ag's filled d levels too high, so such a compound's gap is typically 0.8 to 1.5 eV too narrow, and can close."], "structure": {"cell": {"a": 5.042, "c": 8.234}, "sites": [["Ag", "2a", 0, 0, 0], ["Ag", "2c", 0, 0.5, 0.25], ["Ga", "2b", 0, 0, 0.5], ["Al", "2d", 0, 0.5, 0.75], ["O", "8g", 0.1529, 0.2563, 0.6285]], "relaxed_in": "r²SCAN", "starting_structure": "a calculated one from the Alexandria database"}, "values": {"mean_charges_e": {"Ag": 0.61, "Ga": 1.94, "Al": 2.56, "O": -1.43}, "mean_basin_volumes_Å3": {"Ag": 18.7, "Ga": 8.3, "Al": 3.5, "O": 13.8}}, "ground_state": {"method": "r²SCAN", "program": "our DFT code", "energy_above_hull_meV_per_atom": 90, "magnetic_order": "none"}, "run_times": {"this_property": ["Our DFT code, r²SCAN single point with Bader charges (8 atoms, 432 k-points): 16 s on 4 vCPUs (AMD EPYC)."]}}